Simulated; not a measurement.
{"formula": "Rh6PdPt", "space_group": "C2/m", "property": "plasma frequency and Fermi velocity", "method": {"name": "r²SCAN", "program": "The DFT code and BoltzTraP2 26.3.1", "known_error": "In our tests on 28 metals, its plasma frequencies missed the measured ones by 13% in the median and were mostly too high, most of all in the magnets Fe and FeSn, at 1.7 and 2.6 times the measured."}, "notes": ["BoltzTraP2 interpolated the bands from 12751 irreducible k-points. The sums over the Fermi surface are at 300 K, without spin–orbit coupling. The plasma frequency is Drude's, unscreened. All electrons are taken to have one mean free path λ, which isn't calculated. Correlations that make electrons heavier are left out."], "caution": "Some of these results are doubtful; see the notes after them.", "structure": {"cell": {"a": 8.572, "b": 3.826, "c": 7.66, "beta": 116.55}, "sites": [["Rh", "4i", 0.2491, 0, 0.3742], ["Rh", "4i", 0.2504, 0, 0.8757], ["Rh", "4i", 0.499, 0, 0.2517], ["Pd", "2a", 0, 0, 0], ["Pt", "2c", 0, 0, 0.5]], "relaxed_in": "r²SCAN", "starting_structure": "a calculated one from the Alexandria database"}, "values": {"plasma_frequency_eV": 6.48, "rms_fermi_velocity_1e5_m_per_s": 4.03, "resistivity_times_mean_free_path_1e-16_ohm_m2": 5.26, "lowest_plasma_frequency_eV": 6.22, "highest_plasma_frequency_eV": 6.67, "resistivity_times_mean_free_path_along_best_axis_1e-16_ohm_m2": 4.99, "resistivity_times_mean_free_path_along_worst_axis_1e-16_ohm_m2": 5.68}, "ground_state": {"method": "r²SCAN", "program": "dft", "energy_above_hull_meV_per_atom": 39, "magnetic_order": "none"}, "notes_on_the_results": {"notes": ["The plasma frequency is 6.67 eV at 13° from the normal to the ab plane, 6.54 along b and 6.22 at 13° from a, with a root mean square of 6.48. On their own k-mesh, these sums have 1.39 states per eV and atom at the Fermi level.", "The resistivity times λ is 4.99 × 10⁻¹⁶ Ω m² at 8° from c, 5.15 along b and 5.68 at 8° from the normal to the bc plane, with a harmonic mean of 5.26.", "These figures aren't quite converged: between the two densest k-meshes that were used, the lowest, the middle and the highest plasma frequency differ by 0.21, 0.32 and 0.28 eV, and their root mean square by 4%."]}, "run_times": {"this_property": ["r²SCAN single point with band energies, 26 runs (8 atoms, 400 k-points): from 9 s (bands at 202 k-points) to 22 s (bands at 981 k-points) on 16 vCPUs, summing to 7.4 min.", "BoltzTraP2, band interpolation and Boltzmann transport, 3 runs (8 atoms, 11 bands): from 6 s (202 irreducible k-points) to 15 s (1,440 irreducible k-points) on 4 vCPUs (Intel Xeon), summing to 28 s.", "BoltzTraP2, band interpolation and Boltzmann transport, 2 runs (8 atoms, 11 bands): 58 s (4,437 irreducible k-points) and 8.8 min (12,751 irreducible k-points) on 32 vCPUs.", "Together these used 7.2 vCPU-hours."]}}